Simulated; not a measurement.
{"formula": "Li3CaVN3", "space_group": "R-3", "property": "effective masses", "method": {"name": "r²SCAN without spin–orbit coupling or phonons, as the bare bands' conductivity masses, averaged over each edge's carriers at 300 K", "program": "The DFT code and BoltzTraP2 26.3.1"}, "notes": ["A carrier's mass is the harmonic mean over directions.", "The distance to the next band is the least at one k-point, among the states within 0.1 eV of the edge.", "Coordinates of k are in the reciprocal axes of the conventional cell.", "The remaining notes are on the crystal's structure and ground state.", "The gap in r²SCAN is typically 20 to 30% too narrow, by our tests."], "caution": "Some of these results are doubtful; see the notes after them.", "structure": {"cell": {"a": 5.782, "c": 18.689}, "sites": [["Li", "18f", 0.0276, 0.3995, 0.37], ["Ca", "6c", 0, 0, 0.1598], ["V", "6c", 0, 0, 0.4325], ["N", "18f", 0.0061, 0.303, 0.5883]], "relaxed_in": "r²SCAN", "starting_structure": "a calculated one from the Open Quantum Materials Database"}, "values": {"electron_mass_mₑ": 4.8, "electron_masses_by_direction_mₑ": {"in the ab plane": 6.0, "along c": 3.4}, "electron_density_of_states_mass_mₑ": 15, "effective_density_of_conduction_states_at_300_K_per_cm3": 1.5e+21, "conduction_bottom_at": "Γ", "distance_to_the_next_conduction_band_eV": 0.0, "hole_mass_mₑ": 28, "hole_masses_by_direction_mₑ": {"in the ab plane": 27, "along c": 29}, "hole_density_of_states_mass_mₑ": 27, "effective_density_of_valence_states_at_300_K_per_cm3": 3.6e+21, "valence_top_at": "zone-boundary point k = (0.5, 0, 0.5)", "distance_to_the_next_valence_band_eV": 0.12}, "ground_state": {"method": "r²SCAN", "program": "dft", "energy_above_hull_meV_per_atom": 21, "magnetic_order": "none"}, "notes_on_the_results": {"notes": ["Two bands meet at the conduction bottom, to within 5 meV.", "HSE06 puts the conduction bottom at zone-boundary point k = (0.5, 0, 0.5), so the electrons' masses may differ from these.", "HSE06 puts the valence top near k = (0.25, 0.25, 0.75), so the holes' masses may differ from these."], "on_the_method": {"known_error": "We have no test on bands as narrow as its electrons' and holes', whose masses depend strongly on the functional, and whose real carriers often hop as small polarons."}}, "run_times": {"this_property": ["r²SCAN single point with band energies (16 atoms, 4×4×4 k-mesh, bands at 56 k-points): 18 s on 4 vCPUs (Intel Xeon).", "r²SCAN single point with band energies, 4 runs (16 atoms, 4×4×4 k-mesh): from 8 s (bands at 293 k-points) to 14 s (bands at 320 k-points) on 16 vCPUs (Intel Xeon), summing to 42 s.", "BoltzTraP2, band interpolation and Boltzmann transport (16 atoms, 5 bands, 515 irreducible k-points): 8 s on 4 vCPUs (Intel Xeon).", "Together these used 13 vCPU-minutes."]}}